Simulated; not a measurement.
{"formula": "Cu2NiSn", "space_group": "Pmmn", "property": "electric field gradients and quadrupole couplings", "method": {"name": "r²SCAN", "program": "our DFT code", "known_error": "In our tests on 74 crystals, 83 quadrupole couplings of various elements lay typically 10% from the measured ones, and within 25% four times in five, though small ones can be far off."}, "notes": ["The gradients are for atoms at rest. Vzz is the tensor's principal value of largest size. A coupling is the size of eQVzz/h, for the isotope's tabulated quadrupole moment Q (Stone, IAEA, INDC(NDS)-0833, 2021).", "Spin–orbit coupling is left out, which can move the gradients at and beside Sn. In our tests it moved some heavy elements' by next to nothing, and Bi's in Bi₂Se₃ by over half.", "The gradient at Ni is less sure than the known error says. In our repeats of gradients over 0.3 × 10²¹ V/m² that passed our other checks, our DFT code's and VASP's sizes differed by over a quarter at 17 of 48 sites of Ni and 12 of 44 of Ir, against 4% of all others."], "caution": "Some of these results are doubtful; see the notes after them.", "values": {"sites": {"Cu": {"Vzz_1e21_V_per_m2": 1.43, "asymmetry": 0.85, "Vzz_axis": "at 67° to its shortest bond (to Cu)", "isotope": "63Cu", "quadrupole_coupling_size_MHz": 7.6, "highest_NQR_line_MHz": 4.23}, "Ni": {"Vzz_1e21_V_per_m2": -2.43, "asymmetry": 0.59, "isotope": "61Ni", "quadrupole_coupling_size_MHz": 9.51, "highest_NQR_line_MHz": 5.02}, "Sn": {"Vzz_1e21_V_per_m2": 4.05, "asymmetry": 0.02}}}, "structure": {"origin_choice": 2, "cell": {"a": 4.292, "b": 5.239, "c": 4.768}, "sites": [["Cu", "4e", 0.25, 0.0011, 0.1451], ["Ni", "2a", 0.25, 0.25, 0.6673], ["Sn", "2b", 0.25, 0.75, 0.6472]], "relaxed_in": "r²SCAN", "starting_structure": "a calculated one from the Open Quantum Materials Database"}, "ground_state": {"method": "r²SCAN", "program": "our DFT code", "energy_above_hull_meV_per_atom": 88, "magnetic_order": "none"}, "notes_on_the_results": {"notes": ["By Löwdin's projections, Cu's d orbitals hold 9.76 electrons, and dxy + dx²−y² − (dxz + dyz)/2 − dz² is 0.00, with z along the axis of Vzz. These counts move charge from anions to cations, so they compare only between sites with like neighbours, and to about 0.03 electron. A positive imbalance makes Vzz more positive, but uneven p orbitals, which aren't counted, often outweigh it.", "At Ni and Sn, a coarser mesh of k-points may change the gradient by up to a quarter, or by 0.04 × 10²¹ V/m² where it is small.", "Where the asymmetry is near 1, Vzz's sign and axis say little."]}, "run_times": {"this_property": ["Our DFT code, r²SCAN single point with electric field gradients, 2 runs (8 atoms): 16 s (1,760 k-points) and 26 s (3,696 k-points) on 16 vCPUs (AMD EPYC).", "Our DFT code, r²SCAN single point (8 atoms, 864 k-points): 43 s on 4 vCPUs (AMD EPYC).", "Together these used 14 vCPU-minutes."]}}